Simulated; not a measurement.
{"formula": "Sr2ZnAs2", "space_group": "Cmc2_1", "property": "refractive index and optical absorption", "method": {"name": "r²SCAN+rVV10 by independent particles, moved to HSE06's gap, without excitons, local fields, phonons or spin–orbit coupling", "program": "dft", "known_error": "In our tests on 54 crystals with direct gaps over 1.2 eV, it missed the refractive index measured below the gap by 3% on average, while Abbe numbers were about a quarter too high, and absorption near the edge was often only half the measured."}, "notes": ["The onsets share the error of HSE06's gap. In our tests on 150 semiconductors to which it gave 1 to 4 eV, HSE06 missed the measured gap by 0.3 eV on average, and was up to about 1 eV too narrow in ionic ones."], "caution": "Some of these results are doubtful; see the notes after them.", "structure": {"cell": {"a": 4.323, "b": 16.443, "c": 7.539}, "sites": [["Sr", "4a", 0, 0.0326, 0], ["Sr", "4a", 0, 0.2065, 0.3288], ["Zn", "4a", 0, 0.4075, 0.1462], ["As", "4a", 0, 0.1659, 0.7259], ["As", "4a", 0, 0.4372, 0.7949]], "relaxed_in": "r²SCAN+rVV10", "starting_structure": "a calculated one from the Open Quantum Materials Database"}, "values": {"refractive_index_at_long_wavelengths": 2.99, "electronic_permittivity": 8.95, "refractive_index_at_589_nm": 3.52, "refractive_index_at_589_nm_by_polarisation": {"along a": 3.62, "along b": 3.46, "along c": 3.47}, "birefringence_at_long_wavelengths": 0.025, "birefringence_at_589_nm": 0.164, "abbe_number": null, "onset_of_direct_absorption_at_1_per_μm_eV": 1.4, "onset_above_band_gap_eV": 0.22, "onset_of_direct_absorption_at_10_per_μm_eV": 2.43, "direct_absorption_at_589_nm_per_μm": 5.8, "efficiency_of_an_ideal_solar_cell_0.5_μm_thick_by_direct_absorption_percent": 27.0}, "ground_state": {"method": "r²SCAN+rVV10", "program": "dft", "energy_above_hull_meV_per_atom": 5, "magnetic_order": "none"}, "notes_on_the_results": {"notes": ["Every transition is moved up by 0.32 eV, which makes the least direct gap 1.18 eV, as in HSE06. That is also its band gap.", "The transition across r²SCAN+rVV10's least direct gap, at Γ, is weak: its Kane energy 2|p|²/m is 0.76 eV, as a mean over polarisations (2.3 along a, 0.00 along b and 0.00 along c). The first transition at that point whose mean Kane energy is 1 eV or more lies 0.16 eV higher.", "Some polarisation reaches 1 per μm at 1.36 eV, and at 1.74 eV all of them do, a spread of 0.39 eV. By axis, it is first reached at 1.74 eV along a, 1.36 eV along b and 1.44 eV along c.", "Up to 8 eV, the mean ε₂, smoothed, has a peak of 14 at 3.3 eV.", "Light of 589 nm lies above the direct gap, so the index there is the real part of a complex one, which we haven't tested and which can change fast with the wavelength. The mean index rises by 0.3757 from 656 to 486 nm, for an Abbe number of 6.7, which doesn't count, since the crystal absorbs at or near those wavelengths.", "Sunlight (AM1.5G) offers 41.0 mA/cm² above the band gap of 1.18 eV, of which a film 500 nm thick on a mirror, with no reflection at its front, absorbs 33.3. With only the radiative loss of a perfect absorber with that gap, a film's efficiency would be 27.0%.", "The remaining notes are on the crystal's structure and ground state.", "The crystal lies 5 meV per atom above another structure of this formula, one built by analogy with a form of Ba₂ZnAs₂, in space group Ibam.", "At its size, the gap in r²SCAN+rVV10 is typically 20 to 40% too narrow, by our tests, and can be under half the real one."]}, "run_times": {"this_property": ["HSE06 single point with band energies (10 atoms, 80 k-points, bands at 1 k-point): 30 s on 16 vCPUs (AMD EPYC).", "r²SCAN+rVV10 single point with independent-particle optics, 2 runs (10 atoms, 144 k-points): 57 s (1 k-point for the optics, 36 empty bands) and 8.9 min (69 empty bands) on 4 vCPUs (AMD EPYC).", "Together these used 47 vCPU-minutes."]}}